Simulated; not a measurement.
{"formula": "CH5MnO4P", "space_group": "Pnma", "property": "electronic permittivity and Born charges", "method": {"name": "HSE06 perturbation theory, with the ions held, on the structure from r²SCAN+rVV10, in its magnetic order and averaged over that order's domains", "program": "dft", "known_error": "In our tests of HSE06 on 15 magnetic insulators, beside four in which it gave no value or didn't finish, the electronic permittivity was typically 6% from the measured one, and no crystal's mean error was much over 10%, except in two compounds of Eu, whose values were 20 and 51% too high, but no tested crystal was molecular or hydrogen-bonded or was made of layers or chains."}, "notes": ["The indices and the reflectance, at normal incidence, hold well below the gap and above the vibrations, and the polarisability is by Clausius and Mossotti's relation. A single permittivity is a mean over directions, and the single index and the reflectance follow from the mean electronic permittivity. The principal indices are listed lowest first, and the birefringence is their spread.", "Tensors have x along a and y in the plane of a and b, and a Born tensor is that of the atom at its site's listed position, with a row for each direction of the field. An element's sites are numbered in the structure's order.", "The structure's stability wasn't tested in HSE06.", "The remaining notes are on the crystal's structure and ground state.", "Without a U, the gap in r²SCAN+rVV10 of a compound with moments on an open d shell can be several times too narrow.", "r²SCAN+rVV10 can choose the wrong magnetic order, or give one to a crystal that really has none."], "values": {"electronic_permittivity": 2.47, "refractive_index": 1.57, "principal_refractive_indices": [1.556, 1.574, 1.585], "birefringence": 0.029, "reflectance_below_the_gap": 0.049, "electronic_polarisability_Å3_per_formula_unit": 9.28, "electronic_permittivity_tensor": [[2.42, 0, 0], [0, 2.48, 0], [0, 0, 2.51]], "born_charges_e": [{"site": "Mn", "mean": 2.26, "tensor": [[1.97, 0, -0.07], [0, 2.42, 0], [0.09, 0, 2.41]]}, {"site": "H1", "mean": 0.05, "tensor": [[0.08, 0, -0.07], [0, 0.13, 0], [-0.11, 0, -0.05]]}, {"site": "H2", "mean": 0.05, "tensor": [[0.06, -0.06, -0.02], [-0.08, -0.01, -0.05], [-0.03, -0.07, 0.1]]}, {"site": "H3", "mean": 0.55, "tensor": [[0.39, -0.03, -0.04], [-0.07, 0.67, 0.18], [-0.08, 0.15, 0.6]]}, {"site": "C", "mean": -0.43, "tensor": [[-0.68, 0, -0.09], [0, -0.28, 0], [-0.05, 0, -0.33]]}, {"site": "P", "mean": 3.08, "tensor": [[2.82, 0, -0.04], [0, 3.12, 0], [-0.2, 0, 3.32]]}, {"site": "O1", "mean": -1.04, "tensor": [[-0.99, 0, -0.16], [0, -1.11, 0], [-0.16, 0, -1.02]]}, {"site": "O2", "mean": -1.64, "tensor": [[-1.31, 0, -0.45], [0, -1.16, 0], [-0.52, 0, -2.43]]}, {"site": "O3", "mean": -1.75, "tensor": [[-1.39, 0.45, -0.2], [0.48, -2.22, 0.2], [-0.26, 0.19, -1.65]]}]}, "structure": {"cell": {"a": 16.972, "b": 5.778, "c": 4.82}, "sites": [["Mn", "4c", 0.2359, 0.25, 0.1777], ["H", "4c", 0.4645, 0.25, 0.0321], ["H", "8d", 0.018, 0.5969, 0.2178], ["H", "8d", 0.1472, 0.116, 0.7302], ["C", "4c", 0.4547, 0.25, 0.8084], ["P", "4c", 0.3513, 0.25, 0.7391], ["O", "4c", 0.1443, 0.25, 0.8525], ["O", "4c", 0.3381, 0.25, 0.4285], ["O", "8d", 0.186, 0.5362, 0.3839]], "relaxed_in": "r²SCAN+rVV10", "starting_structure": "a calculated one from the Materials Project"}, "ground_state": {"method": "r²SCAN+rVV10", "program": "dft", "energy_above_hull_meV_per_atom": 40, "magnetic_order": "antiferromagnetic"}, "notes_on_the_results": {"notes": ["Light that passes straight through the layers has indices of 1.574 and 1.585, which differ by 0.012.", "The remaining notes are on the crystal's structure and ground state.", "The crystal's relaxation began in space group Pna2_1 with 48 atoms in the primitive cell, and ended within 0.03 Å of the higher symmetry of space group Pnma."]}, "run_times": {"this_property": ["HSE06 single point (48 atoms, 9 k-points, spin-polarised): 64 s on 16 vCPUs (Intel Xeon).", "HSE06 DFPT permittivity and Born charges with their ground state (48 atoms, 9 k-points, further k-points of its own for the field's response, spin-polarised): 3.9 min on 32 vCPUs (AMD EPYC).", "Together these used 2.3 vCPU-hours."]}}